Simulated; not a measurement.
{"formula": "KPuSnF6", "space_group": "P3", "property": "Mössbauer parameters", "of": {"nucleus": "119Sn"}, "method": {"name": "r²SCAN", "program": "dft", "known_error": "In our tests its isomer shifts missed 27 measured ones by 0.12 mm/s on average, and its splittings were typically a quarter off, and too large for tin(II)."}, "notes": ["The parameters are for atoms at rest. Velocities are for the γ ray of 23.87 keV. They are calculated without the U, on the structure and in the magnetic order that r²SCAN+U gave. The splitting has the sign of eQVzz, for the excited level's tabulated quadrupole moment Q of −132 mb (Stone, IAEA, INDC(NDS)-0833, 2021).", "The hyperfine field rests on the calculated magnetic order, leaves out its orbital and dipolar parts, and isn't given as a value. At Sb in Pd₂MnSb it was 15% too large (Phys. Rev. C 13, OSTI 7362589).", "The isomer shift is against CaSnO₃ or SnO₂, from the density at the nucleus by a straight line that is fitted to the measured shifts of 27 sites. How well it ranks similar crystals hasn't been tested.", "Spin–orbit coupling is left out, which can move the gradients at and beside Pu and Sn. In our tests it moved some heavy elements' by next to nothing, and Bi's in Bi₂Se₃ by over half.", "The gradients are those of the magnetic state, whose order, uneven filling of the orbitals or slight distortion can give a site a gradient or an asymmetry that the structure's symmetry forbids.", "The remaining notes are on the crystal's structure and ground state.", "r²SCAN+U can choose the wrong magnetic order, or give one to a crystal that really has none."], "caution": "The crystal's structure or ground state is in some doubt; see the notes after the results.", "values": {"sites": {"Sn": {"isomer_shift_mm_per_s": 4.15, "quadrupole_splitting_mm_per_s": 0.66, "Vzz_1e21_V_per_m2": -7.91, "asymmetry": 0, "Vzz_axis": "along c", "contact_hyperfine_field_T": null}}}, "structure": {"cell": {"a": 6.512, "c": 3.78}, "sites": [["K", "1a", 0, 0, 0], ["Pu", "1b", "1/3", "2/3", 0.4292], ["Sn", "1c", "2/3", "1/3", 0.7878], ["F", "3d", 0.1041, 0.6764, 0.9202], ["F", "3d", 0.3729, 0.0666, 0.4512]], "relaxed_in": "r²SCAN+U (U = 1 eV on Pu)", "starting_structure": "a calculated one from the Alexandria database"}, "ground_state": {"method": "r²SCAN+U", "program": "dft", "energy_above_hull_meV_per_atom": 62, "magnetic_order": "antiferromagnetic"}, "notes_on_the_results": {"notes": ["At Sn the calculation gives a contact hyperfine field of size 0.1 T.", "By Löwdin's projections, Sn's valence shell holds 1.79 s and 1.01 p electrons, of which the p orbital along the axis of Vzz holds 0.40 electrons, and the two across it 0.31 each on average. These counts move charge from anions to cations, so they compare only between sites with like neighbours, and to about 0.03 electron. In our tests an imbalance of under 0.2 electron followed the gradient poorly. In a few test crystals an s electron was worth about +3.6 mm/s of shift, and a p electron −0.4.", "The remaining notes are on the crystal's structure and ground state.", "The ground state's moments on plutonium are the spins alone, without the orbital moments that spin–orbit coupling brings. The real moments on plutonium, and their order, may be quite different, or they may vanish.", "The electrons with a U may settle in several states, and this is the lowest that a search found in this cell."]}, "run_times": {"this_property": ["r²SCAN single point, 3 runs (18 atoms, spin-polarised): from 69 s (36 k-points) to 3.1 min (150 k-points) on 16 vCPUs (Intel Xeon), summing to 6.5 min.", "r²SCAN single point with electric field gradients (18 atoms, 150 k-points, spin-polarised): 1.9 min on 16 vCPUs (Intel Xeon).", "Together these used 2.2 vCPU-hours."]}}